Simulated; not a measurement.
{"formula": "K2CdO2", "space_group": "Pbcn", "property": "point defect", "of": {"defect": "Ho on Cd's site"}, "method": {"name": "r²SCAN supercell at one k-point, searched from several starting structures in PBEsol, corrected for its size, and set against HSE06's band edges, with the 4f electrons of Ho held in the core, as many as Ho³⁺ has", "program": "VASP 6.6.1, with our DFT code for the band edges and the permittivity, and pydefect 0.10.1 for the correction", "known_error": "This sort of defect wasn't checked systematically, but donors' levels deeper than 0.1 eV were 0.4 eV from measured ones on average, and anion vacancies' 0.6 eV; any level at which the 4f shell of Ho gains or loses an electron is missing, and so is any charge that needs one; formation energies were 0.5 eV off for Schottky and Frenkel pairs, nearly all in halides, and a like calculation of neutral oxygen vacancies was 0.8 eV off."}, "notes": ["Charges from +1 to −1 were calculated, in a supercell of 80 atoms whose images lie 12.3 Å apart. There, at one mean-value k-point, away from Γ, VASP relaxed ten defect structures with PBEsol, and then, with r²SCAN, the best at each charge that the defect held. A relaxation stops, often at its first step in the second functional, once it is predicted to gain under 4 meV more in the first or 8 meV in the second, and that gain is counted. One that runs out of steps may have up to 50 meV left. The size correction (after Kumagai and Oba) uses a static permittivity of 8.4 to 11.5 by axis.", "The remaining notes are on the crystal's structure and ground state.", "The gap of an oxide of Zn, Cd, In or tetravalent Sn in r²SCAN is often half the real one."], "caution": "Some of these results are doubtful; see the notes after them.", "structure": {"cell": {"a": 9.974, "b": 6.173, "c": 6.196}, "sites": [["K", "8d", 0.1554, 0.102, 0.1087], ["Cd", "4c", 0, 0.5388, 0.25], ["O", "8d", 0.0992, 0.3003, 0.4794]], "relaxed_in": "r²SCAN", "starting_structure": "a measured one from the Crystallography Open Database"}, "values": {"host_band_gap_eV": 2.73, "stable_charges": [1, 0], "transition_levels": [{"charges": "+1/0", "above_valence_band_eV": 2.67, "below_conduction_band_eV": 0.06, "kind": "shallow donor"}], "formation_energy_with_fermi_level_at_valence_band_top_eV": {"+1": -0.99, "0": 1.68}, "formation_energy_with_fermi_level_in_mid_gap_eV": 0.37, "growth_for_these_energies": {"favours_the_defect": "most", "chemical_potentials_from_elements_at_0_K_eV": {"Ho": -6.29, "Cd": -0.06}, "in_equilibrium_with": ["solid K₆CdO₄ from the Materials Project", "solid KCd₁₃ from the Materials Project", "solid KHoO₂ from the Materials Project"]}}, "ground_state": {"method": "r²SCAN", "program": "our DFT code", "energy_above_hull_meV_per_atom": 0, "magnetic_order": "none"}, "notes_on_the_results": {"notes": ["Aligned by the mean electrostatic potential, HSE06's valence-band top lies 0.67 eV below r²SCAN's, and its conduction-band bottom 0.25 eV above r²SCAN's, whose gap is 1.81 eV with the supercell's settings. Unless it is said below, a deep level stays put while those edges move, so its depth changes by that edge's shift.", "The level (+1/0) is shallow: no deeper state of its electron was found by a search that began in PBEsol, and a hydrogen-like model with a calculated band mass of 0.41 free-electron masses binds it by roughly 0.058 eV.", "At a charge of +1, it has 4 O at 2.13 Å, where Cd had 4 O at 2.19 to 2.27 Å.", "The 4f electrons of Ho are held in the core, so any band edge, level or trapping that they would bring is left out. At a charge of −1 the extra electrons spread widely from each of the search's usual starting structures that settled in PBEsol, whose conduction band lies too low. So four distorted starting structures were relaxed again at a k-point where that band lies 0.61 eV higher. The lowest structure that kept those electrons localised gave no such state back at the usual k-point, with its atoms held. A DX centre isn't ruled out.", "O₂ is taken as no richer than at 1000 K and 1 bar, and all else is at 0 K. With the Fermi level less than 0.99 eV above the valence-band top its energy is below zero, so it would form until it had pushed the Fermi level back.", "Only the nearest neighbours are listed, so longer bonds may be left out. HSE06 often makes so wide a gap too narrow, by a few tenths of an eV or, in the widest, by over 2 eV, so levels may lie further from one edge or both than is given, and one just inside the true gap may be missed. The edges' error also passes into the formation energies of charged states, and of those with a shallow or localised carrier.", "The remaining notes are on the crystal's structure and ground state.", "Learned potentials relaxed some other structures of this formula and put them higher, and DFT didn't calculate them, so one may still be lower."]}, "run_times": {"this_property": ["Our DFT code, r²SCAN single point (20 atoms, 24 k-points): 21 s on 4 vCPUs (Intel Xeon).", "Our DFT code, HSE06 single point (20 atoms, 24 k-points): 69 s on 16 vCPUs (AMD EPYC).", "Our DFT code, r²SCAN single point with band energies (20 atoms, 75 k-points, bands at 4 k-points): 37 s on 4 vCPUs (Intel Xeon).", "Our DFT code, r²SCAN DFPT Γ-point phonons, permittivity and Born charges with their ground state (20 atoms, 36 k-points, further k-points of its own for the field's response): 97 s on 16 vCPUs (AMD EPYC).", "pydefect, finite-size charge corrections, 10 runs: 2 s each on 4 vCPUs (AMD EPYC), summing to 20 s.", "Its runs, timed or not, include those on the perfect crystal, and any on an element, but not those behind its hull of competing phases."]}}